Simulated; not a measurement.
{"formula": "C10H8Cl2N2O3S2Sb2", "space_group": "P-1", "property": "electric field gradients and quadrupole couplings", "method": {"name": "r²SCAN+rVV10", "program": "dft", "known_error": "In our tests on 74 crystals, 83 quadrupole couplings of various elements lay typically 10% from the measured ones, and within 25% four times in five, though small ones can be far off."}, "notes": ["The gradients are for atoms at rest. Vzz is the tensor's principal value of largest size. A coupling is the size of eQVzz/h, for the isotope's tabulated quadrupole moment Q (Stone, IAEA, INDC(NDS)-0833, 2021). A site's number counts its element's sites in the structure's order.", "Spin–orbit coupling is left out, which can move the gradients at and beside Sb. In our tests it moved some heavy elements' by next to nothing, and Bi's in Bi₂Se₃ by over half.", "Our tests had no ²H, and no ¹⁴N in a molecule. Where water or a CH₃, NH₃ or NH₄ group turns, a measured coupling is an average, and can be far smaller.", "The remaining notes are on the crystal's structure and ground state.", "In a crystal of molecules, the gap in r²SCAN+rVV10 was typically 35 to 45% narrower than by G₀W₀ in our tests."], "values": {"sites": {"N1": {"Vzz_1e21_V_per_m2": 5.65, "asymmetry": 0.73, "isotope": "14N", "quadrupole_coupling_size_MHz": 2.79, "highest_NQR_line_MHz": 2.6}, "N2": {"Vzz_1e21_V_per_m2": 5.93, "asymmetry": 0.66, "isotope": "14N", "quadrupole_coupling_size_MHz": 2.93, "highest_NQR_line_MHz": 2.68}, "H1": {"Vzz_1e21_V_per_m2": 2.67, "asymmetry": 0.1, "isotope": "2H", "quadrupole_coupling_size_MHz": 0.185, "highest_NQR_line_MHz": 0.143}, "H2": {"Vzz_1e21_V_per_m2": 2.88, "asymmetry": 0.06, "isotope": "2H", "quadrupole_coupling_size_MHz": 0.199, "highest_NQR_line_MHz": 0.152}, "H3": {"Vzz_1e21_V_per_m2": 2.75, "asymmetry": 0.07, "isotope": "2H", "quadrupole_coupling_size_MHz": 0.19, "highest_NQR_line_MHz": 0.146}, "H4": {"Vzz_1e21_V_per_m2": 2.79, "asymmetry": 0.06, "isotope": "2H", "quadrupole_coupling_size_MHz": 0.193, "highest_NQR_line_MHz": 0.148}, "H5": {"Vzz_1e21_V_per_m2": 2.79, "asymmetry": 0.05, "isotope": "2H", "quadrupole_coupling_size_MHz": 0.193, "highest_NQR_line_MHz": 0.147}, "H6": {"Vzz_1e21_V_per_m2": 2.82, "asymmetry": 0.03, "isotope": "2H", "quadrupole_coupling_size_MHz": 0.195, "highest_NQR_line_MHz": 0.148}, "H7": {"Vzz_1e21_V_per_m2": 2.82, "asymmetry": 0.08, "isotope": "2H", "quadrupole_coupling_size_MHz": 0.195, "highest_NQR_line_MHz": 0.15}, "H8": {"Vzz_1e21_V_per_m2": 2.78, "asymmetry": 0.07, "isotope": "2H", "quadrupole_coupling_size_MHz": 0.192, "highest_NQR_line_MHz": 0.147}, "Sb1": {"Vzz_1e21_V_per_m2": -35.4, "asymmetry": 0.29, "isotope": "121Sb", "quadrupole_coupling_size_MHz": 464, "highest_NQR_line_MHz": 137}, "Sb2": {"Vzz_1e21_V_per_m2": -34.1, "asymmetry": 0.71, "isotope": "121Sb", "quadrupole_coupling_size_MHz": 447, "highest_NQR_line_MHz": 124}, "C1": {"Vzz_1e21_V_per_m2": -3.39, "asymmetry": 0.2}, "C2": {"Vzz_1e21_V_per_m2": 2.76, "asymmetry": 0.18}, "C3": {"Vzz_1e21_V_per_m2": -3.52, "asymmetry": 0.16}, "C4": {"Vzz_1e21_V_per_m2": 2.99, "asymmetry": 0.22}, "C5": {"Vzz_1e21_V_per_m2": -2.24, "asymmetry": 0.3}, "C6": {"Vzz_1e21_V_per_m2": 3.82, "asymmetry": 0.13}, "C7": {"Vzz_1e21_V_per_m2": 3.63, "asymmetry": 0.06}, "C8": {"Vzz_1e21_V_per_m2": 2.65, "asymmetry": 0.55}, "C9": {"Vzz_1e21_V_per_m2": -2.26, "asymmetry": 0.28}, "C10": {"Vzz_1e21_V_per_m2": 2.62, "asymmetry": 0.53}, "O1": {"Vzz_1e21_V_per_m2": 10.7, "asymmetry": 0.6, "isotope": "17O", "quadrupole_coupling_size_MHz": 6.65, "highest_NQR_line_MHz": 1.88}, "O2": {"Vzz_1e21_V_per_m2": 25.4, "asymmetry": 0.28, "isotope": "17O", "quadrupole_coupling_size_MHz": 15.7, "highest_NQR_line_MHz": 4.65}, "O3": {"Vzz_1e21_V_per_m2": 25.6, "asymmetry": 0.08, "isotope": "17O", "quadrupole_coupling_size_MHz": 15.9, "highest_NQR_line_MHz": 4.75}, "S1": {"Vzz_1e21_V_per_m2": 18.2, "asymmetry": 0.56, "isotope": "33S", "quadrupole_coupling_size_MHz": 30.5, "highest_NQR_line_MHz": 16.1}, "S2": {"Vzz_1e21_V_per_m2": 18.8, "asymmetry": 0.77, "isotope": "33S", "quadrupole_coupling_size_MHz": 31.5, "highest_NQR_line_MHz": 17.2}, "Cl1": {"Vzz_1e21_V_per_m2": 9.67, "asymmetry": 0.44, "Vzz_axis": "towards a neighbouring Sb", "isotope": "35Cl", "quadrupole_coupling_size_MHz": 19.1, "highest_NQR_line_MHz": 9.86}, "Cl2": {"Vzz_1e21_V_per_m2": 13.3, "asymmetry": 0.13, "Vzz_axis": "towards a neighbouring Sb", "isotope": "35Cl", "quadrupole_coupling_size_MHz": 26.2, "highest_NQR_line_MHz": 13.2}}}, "structure": {"cell": {"a": 9.176, "b": 10.328, "c": 10.475, "alpha": 81.31, "beta": 61.87, "gamma": 67.1}, "sites": [["N", "2i", 0.2227, 0.4015, 0.0759], ["N", "2i", 0.2267, 0.3915, 0.5532], ["H", "2i", 0.0425, 0.5797, 0.0427], ["H", "2i", 0.1258, 0.7414, 0.1324], ["H", "2i", 0.1327, 0.3365, 0.4338], ["H", "2i", 0.2174, 0.0845, 0.5012], ["H", "2i", 0.3656, 0.0104, 0.6651], ["H", "2i", 0.3618, 0.6327, 0.2142], ["H", "2i", 0.4159, 0.1908, 0.7553], ["H", "2i", 0.5013, 0.3709, 0.2079], ["Sb", "2i", 0.1742, 0.1209, 0.1338], ["Sb", "2i", 0.2258, 0.6895, 0.5717], ["C", "2i", 0.1425, 0.5431, 0.0806], ["C", "2i", 0.1906, 0.6283, 0.1299], ["C", "2i", 0.1959, 0.2958, 0.5037], ["C", "2i", 0.2436, 0.1584, 0.5432], ["C", "2i", 0.3013, 0.3576, 0.6456], ["C", "2i", 0.3252, 0.1184, 0.6338], ["C", "2i", 0.3222, 0.567, 0.1753], ["C", "2i", 0.3529, 0.218, 0.6849], ["C", "2i", 0.3499, 0.3368, 0.1222], ["C", "2i", 0.4004, 0.4223, 0.1716], ["O", "2i", 0.03, 0.2444, 0.3093], ["O", "2i", 0.1742, 0.3239, 0.024], ["O", "2i", 0.1807, 0.522, 0.507], ["S", "2i", 0.3262, 0.4865, 0.7123], ["S", "2i", 0.4367, 0.1548, 0.1221], ["Cl", "2i", 0.2336, 0.8184, 0.7618], ["Cl", "2i", 0.2207, 0.9152, 0.2964]], "relaxed_in": "r²SCAN+rVV10", "starting_structure": "a measured one from the Crystallography Open Database"}, "ground_state": {"method": "r²SCAN+rVV10", "program": "dft", "energy_above_hull_meV_per_atom": 331, "magnetic_order": "none"}, "notes_on_the_results": {"notes": ["By Löwdin's projections, Cl1's p orbital along the axis of Vzz holds 1.71 electrons, and the two across it 1.91 each on average; Cl2's p orbital along the axis of Vzz holds 1.66 electrons, and the two across it 1.94 each on average. These counts move charge from anions to cations, so they compare only between sites with like neighbours, and to about 0.03 electron. In our tests such counts followed large changes of a gradient, but not always those of about 10%."]}, "run_times": {"this_property": ["r²SCAN+rVV10 single point with electric field gradients (58 atoms, 4×4×4 k-mesh): 94 s on 16 vCPUs (Intel Xeon).", "r²SCAN+rVV10 single point (58 atoms, 4×4×4 k-mesh): 2.0 min on 16 vCPUs (Intel Xeon).", "Together these used 57 vCPU-minutes."]}}